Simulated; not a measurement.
{"formula": "Ca3PdZn8", "space_group": "R-3m", "property": "relaxed structure and formation energy", "method": {"name": "r²SCAN", "program": "dft", "known_error": "On alloys and other crystals with few anions or none in our tests, it missed measured formation enthalpies by 0.05 eV per atom and volumes by 1.5% on average. Its competing phases and elements may have used any of our builds. Put on one zero, their energies agreed within 0.13 meV per atom in nine of ten, but about one magnetic run in fifty ended in another state."}, "notes": ["A learned potential took the relaxation's first steps, and DFT finished it. No distortion of lower symmetry was looked for, except any that an order of spins or orbitals brings, so the crystal may be unstable against one.", "The hull is built from a list of measured and predicted phases of these elements, in the same method. Most of those were relaxed by a learned potential and then loosely by DFT, which in a few left the potential's cell as it was.", "In our tests the cohesive energies of 22 transition metals missed by 0.4 eV per atom on average, and a compound carries its elements' errors in proportion.", "The states at the Fermi level are averaged over about 0.1 eV.", "A label such as Ca1 counts that element's sites, in the structure's order.", "The formation energy is relative to fcc Ca, fcc Pd (ferromagnetic in r²SCAN, unlike the real metal; the moments lower that metal by about 10 meV per Pd atom) and hcp Zn.", "Our list of phases has no other structure of this formula, so none was compared."], "values": {"formation_energy_eV_per_atom": -0.371, "energy_above_hull_meV_per_atom": 3, "cohesive_energy_eV_per_atom": 2.21, "band_gap_eV": 0.0, "states_at_fermi_level_per_eV_per_atom": 0.43, "unenhanced_sommerfeld_coefficient_mJ_per_K2_per_mol_of_atoms": 1.02, "density_g_per_cm3": 5.73, "volume_Å3_per_atom": 18.12, "magnetic_order": "none", "dimensions_of_bonding": 3, "is_polar": false, "nearest_neighbours_Å": {"Zn–Zn": 2.62, "Pd–Zn": 2.7, "Ca–Zn": 3.11}, "neighbours": {"Ca1": "18 Zn (6 at 3.11 and 12 at 3.43 Å) and 2 Ca at 3.74 Å", "Ca2": "9 Zn (6 at 3.14 and 3 at 3.20 Å), 3 Pd at 3.17 Å and 4 Ca (3 at 3.33 and 1 at 3.74 Å)", "Pd": "6 Zn at 2.70 Å and 6 Ca at 3.17 Å [icosahedron]", "Zn1": "9 Zn (3 at 2.62, 3 at 2.64 and 3 at 3.11 Å) and 3 Ca at 3.11 Å", "Zn2": "6 Zn at 2.62 to 2.70 Å, 1 Pd at 2.70 Å and 5 Ca (2 at 3.14, 1 at 3.20 and 2 at 3.43 Å) [icosahedron]"}, "lowest_mixture_of_other_formulas": [{"formula": "CaZn2", "space_group": "Imma", "share_of_atoms": 0.5, "formation_energy_eV_per_atom": -0.318, "structure_is_from": "the Materials Project"}, {"formula": "CaZn5", "space_group": "P6/mmm", "share_of_atoms": 0.25, "formation_energy_eV_per_atom": -0.263, "structure_is_from": "the Materials Project"}, {"formula": "CaPd2Zn3", "space_group": "P6/mmm", "share_of_atoms": 0.25, "formation_energy_eV_per_atom": -0.596, "structure_is_by_analogy": true}], "energy_above_that_mixture_meV_per_atom": 3}, "structure": {"cell": {"a": 5.386, "c": 25.965}, "sites": [["Ca", "3a", 0, 0, 0], ["Ca", "6c", 0, 0, 0.1439], ["Pd", "3b", 0, 0, 0.5], ["Zn", "6c", 0, 0, 0.3328], ["Zn", "18h", 0.166, 0.834, 0.415]], "relaxed_in": "r²SCAN", "before_relaxation": {"source": "a guess, made by putting other elements into another crystal's structure, and relaxing or resizing it with learned potentials", "space_group": "R-3m", "cell": {"a": 5.376, "c": 26.046}, "sites": [["Ca", "3a", 0, 0, 0], ["Ca", "6c", 0, 0, 0.1439], ["Pd", "3b", 0, 0, 0.5], ["Zn", "6c", 0, 0, 0.3326], ["Zn", "18h", 0.1662, 0.8338, 0.4147]]}}, "notes_on_the_results": {"notes": ["The relaxed crystal is itself among the listed phases, one built by analogy with a form of Ca₃Ni₈Pd.", "No lower state came from starting with parallel or opposed spins."]}, "run_times": {"relaxation_and_ground_state": ["The learned potential PET-MAD, first guess at the structure, which DFT may not use (12 atoms): 11 s on 4 vCPUs (AMD EPYC).", "r²SCAN single point, 9 runs (12 atoms): from 9 s (200 k-points, light settings) to 24 s (500 k-points) on 4 vCPUs (AMD EPYC), summing to 2.4 min.", "r²SCAN single point, 3 runs (24 atoms, spin-polarised, light settings): from 13 s (98 k-points) to 34 s (100 k-points) on 16 vCPUs (AMD EPYC), summing to 62 s.", "r²SCAN relaxation, 2 runs (12 atoms, 4 steps): 8 s (196 k-points) and 14 s (500 k-points) on 16 vCPUs (AMD EPYC).", "r²SCAN single point with band energies (12 atoms, 242 k-points, bands at 150 k-points): 15 s on 16 vCPUs (AMD EPYC).", "Together these used 37 vCPU-minutes."]}}